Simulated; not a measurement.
{"material": "amorphous Sb₃₅Ag₁₅Se₅₀", "nominal_atomic_percent": {"Ag": 15.0, "Sb": 35.0, "Se": 50.0}, "how_its_cells_were_made": "The learned potential PET-MAD-S 1.6 cooled 6 melts of about 100 atoms (starting temperature 1100 K) at 8.6 to 8.9 K/ps, under 1 GPa and with its pressure corrected to DFT's, to 45% of their starting temperature, and then to 300 K in a few ps. VASP, in r²SCAN+rVV10 without spin, then relaxed each glass's atoms and volume at 0 K. The melts were cooled under a load, which was chosen to bring six trial glasses near their measured densities. So fast a quench leaves more disorder than a real glass has, and the composition may really crystallise or unmix.", "cells": 6, "density": {"method": "The volume that VASP's r²SCAN+rVV10 gave after the learned potential's quench.", "known_error": "It was about 4% under the measured density in 32 chalcogenide glasses and films.", "g_per_cm3": 5.84}, "thermal_conductivity": {"method": "Calculated by the harmonic theory of Allen and Feldman, in r²SCAN+rVV10 without spin, by our plane-wave PAW DFT code. That relaxed each cell's atoms again at its volume, to 0.003 eV/Å, and found its force constants by perturbation theory, at 420 eV and Γ. They were interpolated to 4×4×4 wavevectors, with the long-ranged forces of the Born charges. Those forces are left out in cells 4 and 6, where the filled and empty levels at that k-point, which may be a defect's, lie within 0.5 eV, and the levels there are smeared by 0.05 eV. A mode's diffusivity sums its couplings to the others by the heat flux, and we gave that sum's delta function a Gaussian's standard deviation of 0.32 to 0.33 meV, which is four spacings of the lower half of the modes. The modes have Bose–Einstein statistics, and the structure is frozen at every temperature. Anharmonicity, the long free paths of sound waves, any electrons' heat and a film's interfaces are left out.", "known_error": "It usually reads low, and it failed its check on changes. For about 35 chalcogenide glasses and films at room temperature, it gave a median of about 0.75 of the measured value, and 0.6 to 1.15 for eight in ten. Most bulk selenides read about 0.7, as did Ge₂Sb₂Te₅, the best-measured film, while one laboratory's films and two Te-rich glasses mostly read high. It followed the changes among bulk Ge–Ga–Se glasses, but among like tellurides it did worse than assuming none. Other temperatures are unchecked, and many such glasses soften or crystallise below 600 K.", "numerical_tests": "In tests on about ten chalcogenide cells, another k-point moved the value at 300 K by up to 4%, and the recommended 500 eV by about 1% at most. Leaving out the Born charges' forces lowered it by 2 to 6%. VASP's force constants, with our own sum, gave 7% more in one cell. Twice the atoms moved GeSe₂'s by −1 ± 3%.", "cautions": ["Some of these results are doubtful; see the notes after them."], "at_300_k_w_per_m_k": 0.183, "its_standard_error_over_the_cells": 0.004, "by_cell_at_300_k_w_per_m_k": {"1": 0.168, "2": 0.188, "3": 0.194, "4": 0.181, "5": 0.194, "6": 0.173}, "thermal_diffusivity_at_300_k_mm2_per_s": 0.127, "by_temperature_w_per_m_k": {"100 K": 0.165, "150 K": 0.176, "200 K": 0.18, "250 K": 0.182, "300 K": 0.183, "400 K": 0.184, "500 K": 0.185, "600 K": 0.185}, "notes_on_the_results": {"cautions": ["In cells 2 and 3, some interpolated modes away from Γ are imaginary, and are left out."]}}, "minimum_thermal_conductivity": {"method": "Cahill and Pohl's formula, for comparison, with the speeds of sound from Voigt's averages of VASP's r²SCAN+rVV10 elastic constants. For those a learned potential proposed how the ions follow a strain.", "known_error": "It reads high. For about 35 chalcogenides, the value at 300 K was a median 1.3 times the measured one, and 1.1 to 2.1 for eight in ten. Such cells' Young's moduli average about 14% under the measured ones, so the speeds are probably a little low.", "longitudinal_and_transverse_speeds_km_per_s": [2.47, 1.26], "at_300_k_w_per_m_k": 0.3, "at_high_temperature_w_per_m_k": 0.3}, "thermodynamics": {"method": "Our harmonic sums over the same r²SCAN+rVV10 modes of our DFT code, at constant volume.", "known_error": "They weren't checked against measurements. They leave out anharmonicity, expansion, the glass transition and the configurational entropy.", "heat_capacity_j_per_g_k": {"100 K": 0.201, "150 K": 0.226, "200 K": 0.237, "250 K": 0.243, "300 K": 0.246, "400 K": 0.249, "500 K": 0.251, "600 K": 0.252}, "vibrational_entropy_at_300_k_j_per_k_and_mole_of_atoms": 46.6, "zero_point_energy_mev_per_atom": 20.4}, "vibrations": {"method": "Our sums over the same harmonic r²SCAN+rVV10 modes and Allen–Feldman diffusivities of our DFT code, with the cells pooled. A participation ratio is 1 where all atoms share a mode's energy equally.", "known_error": "They weren't checked against measurements. In four cells of various glasses, VASP's wavenumbers agreed within about 5 cm⁻¹ (root mean square). So small a cell describes the lowest band poorly, and overstates a localised mode's participation ratio.", "columns": ["per cent of the modes", "their mean diffusivity in mm²/s", "per cent of the conductivity at 300 K", "their mean participation ratio at Γ", "per cent of the infrared intensity at Γ, by the Born charges of cells 1, 2, 3 and 5"], "by_wavenumber_per_cm": {"0 to 20": [3.0, 0.399, 9.6, 0.25, 0.8], "20 to 40": [11.7, 0.243, 22.9, 0.4, 3.0], "40 to 60": [14.0, 0.197, 22.2, 0.48, 4.7], "60 to 80": [12.4, 0.156, 15.6, 0.47, 6.7], "80 to 100": [10.0, 0.111, 8.8, 0.38, 8.2], "100 to 120": [7.2, 0.078, 4.5, 0.27, 10.6], "120 to 140": [6.6, 0.062, 3.2, 0.19, 12.7], "140 to 160": [7.5, 0.053, 3.1, 0.19, 13.2], "160 to 180": [8.0, 0.054, 3.3, 0.21, 15.5], "180 to 200": [9.0, 0.055, 3.7, 0.22, 14.3], "200 to 220": [8.5, 0.044, 2.8, 0.18, 8.5], "220 to 240": [2.1, 0.015, 0.2, 0.07, 1.9]}}, "dielectric_response": {"method": "Perturbation theory in r²SCAN+rVV10 by our DFT code, on one shifted k-point, with the ions' part from the harmonic modes at Γ. One soft mode can dominate that part in a cell, so these are medians over cells 1, 2, 3 and 5.", "known_error": "These weren't checked against measurements, and defect levels in a quenched cell's gap can inflate them. In 99 chalcogenide cells the electronic constant was a median 6% above that of a method in VASP, and the static one 9%. In cells 1, 2, 3 and 5, the program warned that the k-points may be too few for this response.", "electronic_dielectric_constant": 14.2, "static_dielectric_constant": 35.5, "mean_born_charges_e": {"Ag": 1.12, "Sb": 2.87, "Se": -2.35}}, "run_times": ["r²SCAN+rVV10 relaxation, perturbation theory with a field and Allen–Feldman sums in our DFT code, 4 runs (100 atoms): 3,752 to 3,980 s each on 16 vCPUs (AMD EPYC).", "r²SCAN+rVV10 relaxation, perturbation theory and Allen–Feldman sums in our DFT code, 2 runs (100 atoms): 3,618 to 3,897 s each on 16 vCPUs (AMD EPYC)."]}